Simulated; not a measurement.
{"formula": "Sc8Ge3PSe4", "space_group": "R-3m", "property": "electric field gradients and quadrupole couplings", "method": {"name": "r²SCAN", "program": "dft", "known_error": "In our tests on 74 crystals, 83 quadrupole couplings of various elements lay typically 10% from the measured ones, and within 25% four times in five, though small ones can be far off."}, "notes": ["The gradients are for atoms at rest. Vzz is the tensor's principal value of largest size. A coupling is the size of eQVzz/h, for the isotope's tabulated quadrupole moment Q (Stone, IAEA, INDC(NDS)-0833, 2021). A site's number counts its element's sites in the structure's order."], "caution": "Some of these results are doubtful; see the notes after them.", "values": {"sites": {"Sc1": {"Vzz_1e21_V_per_m2": 0.17, "asymmetry": 0.0, "Vzz_axis": "along c", "isotope": "45Sc", "quadrupole_coupling_size_MHz": 0.928, "highest_NQR_line_MHz": 0.199}, "Sc2": {"Vzz_1e21_V_per_m2": 0.84, "asymmetry": 0.36, "Vzz_axis": "along its bonds to P and Se", "isotope": "45Sc", "quadrupole_coupling_size_MHz": 4.45, "highest_NQR_line_MHz": 0.94}, "Ge": {"Vzz_1e21_V_per_m2": 0.56, "asymmetry": 0.6, "isotope": "73Ge", "quadrupole_coupling_size_MHz": 2.66, "highest_NQR_line_MHz": 0.431}, "P": {"Vzz_1e21_V_per_m2": 0.27, "asymmetry": 0.0}, "Se1": {"Vzz_1e21_V_per_m2": -0.33, "asymmetry": 0.0}, "Se2": {"Vzz_1e21_V_per_m2": -1.11, "asymmetry": 0.97}}}, "structure": {"cell": {"a": 7.72, "c": 19.125}, "sites": [["Sc", "6c", 0, 0, 0.2459], ["Sc", "18h", 0.166, 0.834, 0.5775], ["Ge", "9d", 0.5, 0, 0.5], ["P", "3b", 0, 0, 0.5], ["Se", "3a", 0, 0, 0], ["Se", "9e", 0.5, 0, 0]], "relaxed_in": "r²SCAN", "starting_structure": "a calculated one from the Alexandria database"}, "ground_state": {"method": "r²SCAN", "program": "dft", "energy_above_hull_meV_per_atom": 0, "magnetic_order": "none"}, "notes_on_the_results": {"notes": ["At Ge, P, Se1 and Se2, a coarser mesh of k-points may change the gradient by up to a quarter, or by 0.04 × 10²¹ V/m² where it is small.", "Where the asymmetry is near 1, Vzz's sign and axis say little."]}, "run_times": {"this_property": ["r²SCAN single point with electric field gradients, 2 runs (16 atoms): 12 s (7×7×7 k-mesh) and 23 s (9×9×9 k-mesh) on 16 vCPUs (AMD EPYC)."]}}